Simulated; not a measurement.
{"formula": "Co5RhIr4", "space_group": "P-1", "property": "plasma frequency and Fermi velocity", "method": {"name": "r²SCAN", "program": "The DFT code and BoltzTraP2 26.3.1", "known_error": "In our tests on 28 metals, its plasma frequencies missed the measured ones by 13% in the median and were mostly too high, most of all in the magnets Fe and FeSn, at 1.7 and 2.6 times the measured."}, "notes": ["These are the figures of the magnetic order that is given, and can change much with that order.", "The remaining notes are on the crystal's structure and ground state.", "r²SCAN puts the magnetic metals Cr, Fe and Co too low in energy beside many of their compounds, so one that has been made can seem unstable, most of all where that element is among its competing phases.", "r²SCAN can give a metal moments that are too large, or that the real one lacks, and can choose the wrong order."], "caution": "Some of these results are doubtful; see the notes after them.", "values": {"plasma_frequency_eV": null, "rms_fermi_velocity_1e5_m_per_s": null, "resistivity_times_mean_free_path_1e-16_ohm_m2": null}, "structure": {"cell": {"a": 4.412, "b": 5.166, "c": 6.011, "alpha": 76.55, "beta": 74.17, "gamma": 77.29}, "sites": [["Co", "1a", 0, 0, 0], ["Co", "2i", 0.199, 0.8007, 0.5981], ["Co", "2i", 0.3987, 0.6017, 0.2018], ["Rh", "1c", 0, 0.5, 0], ["Ir", "2i", 0.2, 0.3, 0.5994], ["Ir", "2i", 0.4025, 0.1013, 0.1988]], "relaxed_in": "r²SCAN", "starting_structure": "a calculated one from the Alexandria database"}, "ground_state": {"method": "r²SCAN", "program": "dft", "energy_above_hull_meV_per_atom": 73, "magnetic_order": "antiferromagnetic"}, "notes_on_the_results": {"notes": ["The sums over the Fermi surface are at 300 K, without spin–orbit coupling. The plasma frequency is Drude's, unscreened. All electrons are taken to have one mean free path λ, which isn't calculated. Correlations that make electrons heavier are left out. The figures below failed a check, so they are only a guide, and aren't given as values.", "The plasma frequency is 5.20 eV at 21° from c, 5.09 at 22° from [1−10] and 3.92 at 15° from [110], with a root mean square of 4.77. The root-mean-square velocity is 3.91 × 10⁵ m/s. On their own k-mesh, these sums have 0.72 states per eV and atom at the Fermi level.", "The resistivity times λ is 7.91 × 10⁻¹⁶ Ω m² at 22° from c, 8.18 at 23° from [1−10] and 13.7 at 16° from [110], with a harmonic mean of 9.32.", "These figures aren't quite converged: between the two densest k-meshes that were used, the lowest, the middle and the highest plasma frequency differ by 0.15, 0.31 and 0.35 eV, and their root mean square by 6%.", "These figures fail our check of the slopes at some points, where the interpolated ones are about 15% too shallow.", "The remaining notes are on the crystal's structure and ground state.", "Against the structure on which the magnetic orders were first compared, the lowest one's relaxation strains the crystal by up to 3.3%."]}, "run_times": {"this_property": ["r²SCAN single point with band energies, 64 runs (20 atoms, 384 k-points, spin-polarised): from 97 s (bands at 266 k-points) to 7.3 min (bands at 283 k-points) on 16 vCPUs, summing to 4.1 h.", "BoltzTraP2, band interpolation and Boltzmann transport, 3 runs (20 atoms, 36 bands): from 6 s (162 irreducible k-points) to 17 s (1,145 irreducible k-points) on 4 vCPUs (AMD EPYC), summing to 30 s.", "BoltzTraP2, band interpolation and Boltzmann transport, 2 runs (20 atoms, 36 bands): 62 s (3,460 irreducible k-points) and 5.8 min (9,922 irreducible k-points) on 32 vCPUs (AMD EPYC).", "Together these used 69 vCPU-hours."]}}